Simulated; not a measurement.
{"material": "amorphous Zn₃₇Al₃₆Si₂₇ oxide", "family": "silicate glasses and oxynitrides", "design": {"base": "Al", "second": "Si", "second_percent": 27, "third": "Zn", "third_percent": 37, "fourth": null, "fourth_percent": 0, "nitrogen": 0}, "nominal_atomic_percent": {"Al": 14.69, "O": 59.18, "Si": 11.02, "Zn": 15.1}, "method": "One cell of this glass, which learned potentials quenched from the melt and DFT then relaxed. One cell's values scatter about the glass's. Springs kept the hot anions from pairing. So fast a quench leaves more disorder than a real glass has, and the composition may really crystallise or unmix. VASP then calculated the cells in r²SCAN+rVV10 at one k-point, without spin. A cell counts as relaxed if no force is over 0.15 eV/Å. A learned potential proposes how the ions follow a strain or a field, and directions in which it slides are pinned. That can leave one cell's modulus a fifth too high. The moduli are Voigt's averages, an upper bound. Neighbours are counted within 1.32 times the cation's usual distance to its three nearest anions, and their means are over the cations. The mean bond length averages each kind of bond's median. The formation energy is from the elements' crystals and molecules, whose runs had their own cutoff and k-meshes, with no correction. The electrons' responses are plain r²SCAN's. The spectrum is of independent electrons on a finer mesh, with the empty bands raised by HSE06's shift. Tauc's line is fitted where α is 30,000 to 200,000 per cm, and no gap is given where it ends well below the cells' lowest transitions. The index is at 633 nm, from ε∞ in a finite field, with that spectrum's dispersion.", "check_against_measurements": {"summary": "Against measurements on dense films and bulk glasses of oxides and oxynitrides, this method's mean error, and its root-mean-square error in a change, were: density 1% low and 5% (45 cases); Young's modulus 18% low and 21% (29 cases); index 1% high and 3% (34 cases); dielectric constant κ 3% low and 37% (76 cases); Tauc gap 13% low and 23% (31 cases, and 1 with no value). Over amorphous materials of all sorts, they were 1% high and 2% for 50 bond lengths, and 1% high and 13% for 53 coordination numbers. No formation energy or thermal conductivity was compared.", "properties": {"density": {"bar": "met", "least_change_taken_as_resolved": "12%"}, "Young's modulus": {"bar": "missed, with an error in a change of 21% (23% among films), against a bar of 11% and 64% for predicting no change", "least_change_taken_as_resolved": "26%"}, "refractive index": {"bar": "missed, with an error in a change of 4.1% among films, against a bar of 3.5% and 19% for predicting no change", "least_change_taken_as_resolved": "7%"}, "dielectric constant κ": {"bar": "missed, with an error in a change of 37% (45% among films), against a bar of 15% and 90% for predicting no change", "least_change_taken_as_resolved": "45%"}, "Tauc gap": {"bar": "missed, with an error in a change of 23%, against a bar of 9% and 39% for predicting no change", "least_change_taken_as_resolved": "26%"}, "mean bond length": {"bar": "missed, with an error in a change of 2.7% among films, against a bar of 2% and 22% for predicting no change", "least_change_taken_as_resolved": "4%"}, "mean coordination number": {"bar": "missed, with an error in a change of 13% (15% among films), against a bar of 10% and 69% for predicting no change", "least_change_taken_as_resolved": "17%"}}}, "atoms_in_the_cell": {"Al": 14, "O": 58, "Si": 11, "Zn": 15}, "density_g_per_cm3": 3.614, "youngs_modulus_gpa": 95.89, "mean_coordination": 4.175, "mean_bond_length_angstrom": 1.831, "formation_energy_ev_per_atom": -2.622, "static_dielectric_constant": 8.226, "refractive_index": 1.69, "bulk_modulus_gpa": 82.348, "shear_modulus_gpa": 36.714, "electronic_dielectric_constant": 2.802, "hse06_gap_between_levels_at_gamma_ev": 4.078, "failures": [], "structure_from_the_learned_potential": {"cubic_cell_side_angstrom": 10.63, "positions_angstrom": {"Al": [[8.834, 6.73, 5.941], [3.738, 3.438, 10.47], [5.487, 3.585, 8.054], [9.515, 4.116, 5.678], [0.607, 6.688, 1.133], [2.198, 6.103, 9.245], [0.818, 9.548, 0.184], [8.255, 3.15, 1.39], [5.686, 7.762, 6.734], [3.1, 5.533, 2.503], [4.61, 0.256, 2.755], [10.384, 0.001, 2.735], [7.645, 10.485, 1.768], [5.828, 6.984, 1.692]], "O": [[8.115, 3.061, 5.369], [3.433, 10.418, 1.482], [1.431, 8.279, 1.172], [5.496, 7.935, 8.468], [2.043, 2.224, 7.89], [10.507, 0.883, 8.613], [10.34, 9.045, 9.529], [3.318, 4.399, 3.886], [0.282, 0.345, 1.094], [0.053, 3.978, 4.373], [3.663, 4.046, 1.519], [5.371, 8.317, 0.686], [6.266, 5.056, 8.565], [3.95, 10.388, 4.383], [10.333, 2.782, 6.769], [4.043, 0.877, 6.853], [9.595, 5.461, 6.923], [5.62, 9.47, 6.209], [8.021, 9.439, 0.355], [7.458, 7.672, 6.49], [6.646, 2.383, 7.469], [2.388, 2.109, 5.264], [4.139, 3.551, 6.846], [0.923, 9.66, 3.694], [8.879, 9.816, 2.883], [3.377, 4.826, 9.513], [2.138, 10.191, 9.832], [4.59, 0.048, 9.733], [1.978, 6.28, 7.518], [2.728, 1.976, 0.057], [8.396, 6.295, 9.457], [2.628, 8.874, 7.373], [4.172, 6.929, 6.19], [4.366, 1.961, 2.917], [1.758, 2.616, 2.649], [7.287, 10.371, 8.666], [6.008, 1.272, 5.194], [10.062, 3.166, 1.785], [6.051, 5.15, 4.754], [8.006, 1.44, 1.132], [4.205, 6.815, 2.369], [0.177, 3.373, 9.39], [1.468, 5.687, 2.187], [9.591, 7.074, 1.492], [8.59, 5.568, 4.641], [6.187, 5.826, 0.362], [10.425, 1.442, 3.776], [1.727, 7.714, 5.281], [7.964, 3.895, 10.44], [8.29, 0.606, 6.184], [3.193, 7.416, 9.88], [0.662, 6.099, 10.061], [9.753, 7.967, 4.977], [0.464, 10.02, 6.125], [7.492, 4.121, 2.632], [5.106, 2.785, 9.582], [7.079, 6.77, 2.923], [6.149, 10.281, 2.537]], "Si": [[0.528, 8.775, 5.034], [0.24, 2.959, 3.202], [7.262, 5.222, 9.902], [7.275, 1.892, 6.031], [2.626, 7.43, 6.615], [3.276, 0.435, 10.617], [7.25, 5.269, 3.725], [0.424, 2.356, 8.159], [4.908, 0.169, 5.651], [3.306, 3.104, 2.872], [3.118, 2.238, 6.679]], "Zn": [[8.779, 7.86, 3.003], [10.005, 5.223, 8.864], [0.618, 2.284, 0.416], [6.375, 9.098, 9.925], [4.86, 6.395, 9.591], [9.004, 7.819, 10.451], [6.097, 1.181, 9.094], [3.825, 9.004, 8.86], [3.409, 8.246, 1.127], [8.985, 0.013, 9.624], [2.086, 0.407, 4.548], [0.927, 9.824, 8.059], [4.348, 4.974, 5.42], [7.58, 9.628, 6.882], [10.07, 1.114, 5.719]]}}, "structure_relaxed_by_dft": {"cubic_cell_side_angstrom": 10.604, "positions_angstrom": {"Al": [[8.814, 6.707, 5.929], [3.739, 3.442, 10.449], [5.485, 3.577, 8.029], [9.506, 4.111, 5.661], [0.589, 6.66, 1.145], [2.173, 6.096, 9.229], [0.814, 9.518, 0.176], [8.231, 3.147, 1.372], [5.675, 7.732, 6.717], [3.093, 5.511, 2.498], [4.594, 0.235, 2.754], [10.364, 0.003, 2.72], [7.62, 10.461, 1.765], [5.806, 6.969, 1.691]], "O": [[8.117, 3.047, 5.336], [3.416, 10.389, 1.484], [1.402, 8.255, 1.187], [5.481, 7.913, 8.448], [2.038, 2.209, 7.871], [10.474, 0.884, 8.592], [10.318, 9.016, 9.492], [3.308, 4.385, 3.887], [0.273, 0.347, 1.076], [0.077, 3.982, 4.365], [3.678, 4.038, 1.524], [5.353, 8.296, 0.677], [6.25, 5.058, 8.527], [3.935, 10.344, 4.375], [10.312, 2.787, 6.754], [4.03, 0.863, 6.844], [9.572, 5.443, 6.912], [5.608, 9.435, 6.197], [8.003, 9.415, 0.362], [7.44, 7.645, 6.473], [6.649, 2.384, 7.447], [2.391, 2.102, 5.238], [4.133, 3.536, 6.833], [0.922, 9.626, 3.665], [8.856, 9.804, 2.88], [3.358, 4.828, 9.499], [2.132, 10.173, 9.804], [4.594, 0.061, 9.715], [1.958, 6.268, 7.502], [2.73, 1.982, 0.059], [8.361, 6.302, 9.43], [2.631, 8.862, 7.339], [4.16, 6.903, 6.176], [4.36, 1.941, 2.911], [1.756, 2.615, 2.623], [7.279, 10.354, 8.643], [5.988, 1.272, 5.179], [10.025, 3.155, 1.778], [6.048, 5.125, 4.772], [7.96, 1.439, 1.104], [4.189, 6.803, 2.382], [0.188, 3.375, 9.38], [1.461, 5.637, 2.166], [9.55, 7.04, 1.514], [8.582, 5.552, 4.622], [6.157, 5.801, 0.367], [10.416, 1.439, 3.762], [1.724, 7.686, 5.254], [7.957, 3.891, 10.395], [8.276, 0.594, 6.156], [3.157, 7.419, 9.856], [0.638, 6.089, 10.046], [9.722, 7.951, 4.967], [0.48, 10.005, 6.093], [7.466, 4.107, 2.616], [5.112, 2.795, 9.568], [7.047, 6.754, 2.93], [6.136, 10.234, 2.549]], "Si": [[0.529, 8.751, 5.008], [0.243, 2.963, 3.19], [7.234, 5.219, 9.871], [7.267, 1.886, 6.004], [2.617, 7.409, 6.594], [3.272, 0.44, 10.592], [7.233, 5.25, 3.719], [0.422, 2.356, 8.145], [4.897, 0.16, 5.641], [3.304, 3.088, 2.873], [3.113, 2.227, 6.662]], "Zn": [[8.741, 7.847, 3.019], [9.961, 5.208, 8.847], [0.632, 2.285, 0.419], [6.367, 9.073, 9.89], [4.829, 6.392, 9.575], [8.985, 7.802, 10.439], [6.109, 1.193, 9.085], [3.823, 8.995, 8.834], [3.386, 8.226, 1.137], [8.97, 0.027, 9.611], [2.076, 0.387, 4.548], [0.934, 9.806, 8.032], [4.332, 4.966, 5.417], [7.575, 9.592, 6.863], [10.053, 1.125, 5.702]]}}, "run_times": ["melt and quench on the learned potential PET-MAD-S 1.6 (with VASP's single points, to correct its pressure), 4 runs (98 atoms): 1,935 to 3,551 s each on 16 vCPUs (AMD EPYC, Intel Xeon).", "r²SCAN+rVV10 relaxation in VASP, 6 runs (98 to 103 atoms): 516 to 2,294 s each on 16 vCPUs (AMD EPYC, Intel Xeon).", "r²SCAN response to a field in VASP, 4 runs (98 to 103 atoms): 818 to 1,632 s each on 16 vCPUs (AMD EPYC, Intel Xeon).", "r²SCAN+rVV10 force constants in VASP, 4 runs (98 to 103 atoms): 953 to 1,643 s each on 16 vCPUs (AMD EPYC, Intel Xeon).", "r²SCAN+rVV10 elastic constants in VASP, 6 runs (98 to 103 atoms): 1,552 to 3,150 s each on 16 vCPUs (AMD EPYC, Intel Xeon).", "HSE06 levels in VASP, 4 runs (98 to 103 atoms): 154 to 242 s each on 16 vCPUs (AMD EPYC, Intel Xeon).", "r²SCAN optical spectrum in VASP, 4 runs (98 to 103 atoms): 708 to 1,577 s each on 16 vCPUs (AMD EPYC, Intel Xeon).", "melt and quench on the learned potential PET-MAD-S 1.6 (with VASP's single points, to correct its pressure), 2 runs (103 atoms): 8,994 to 9,044 s each on 4 vCPUs (AMD EPYC)."]}